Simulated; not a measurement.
{"formula": "Sc4RhZn2Al", "space_group": "R-3m", "property": "Bader charges", "method": {"name": "r²SCAN, with Bader's analysis of the density", "program": "our DFT code", "known_error": "In our tests on over 100 crystals, our DFT code's and VASP's mean charges of an element differed by 0.01 e in the median, and by about 0.3 e at most, in perchlorates, where our DFT code's match a calculation with all the electrons."}, "notes": ["Sites are numbered by element in the order of the structure's list, and are given only where an element's atoms differ by 0.05 e or more.", "A Bader charge is not an oxidation state: in a salt it's usually smaller, and in an alloy it also counts how the atoms share the space.", "Our own script averages the atoms' charges, and gives any maximum of the density on a bond between two like atoms of a non-metal or metalloid to those atoms.", "Electrons between the atoms, as in an electride, count as an atom's unless the density has a maximum there."], "values": {"mean_charges_e": {"Sc": 1.45, "Rh": -2.26, "Zn": -1.16, "Al": -1.24}, "charges_of_unlike_sites_e": {"Sc1": 1.42, "Sc2": 1.49}, "mean_basin_volumes_Å3": {"Sc": 11.7, "Rh": 28.7, "Zn": 22.2, "Al": 25.4}}, "structure": {"cell": {"a": 4.692, "c": 22.864}, "sites": [["Sc", "6c", 0, 0, 0.1195], ["Sc", "6c", 0, 0, 0.3709], ["Rh", "3a", 0, 0, 0], ["Zn", "6c", 0, 0, 0.2452], ["Al", "3b", 0, 0, 0.5]], "relaxed_in": "r²SCAN", "starting_structure": "a calculated one from the Alexandria database"}, "ground_state": {"method": "r²SCAN", "program": "our DFT code", "energy_above_hull_meV_per_atom": 10, "magnetic_order": "none"}, "run_times": {"this_property": ["Our DFT code, r²SCAN single point with Bader charges (8 atoms, 784 k-points): 23 s on 4 vCPUs (AMD EPYC)."]}}